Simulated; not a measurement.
{"formula": "Pd2Au5Zn5", "space_group": "C2/m", "property": "orbital make-up of the electronic states", "method": {"name": "r²SCAN, with Löwdin's projections of the states", "program": "our DFT code", "known_error": "In our tests on 61 crystals, our DFT code and VASP agreed within 0.05 eV on a centre and 1 point on a share nine times in ten, but another choice of orbitals often changes a share by 10 to 60% of itself, and typically moves a centre by 0.1 eV, or by 0.3 for an early metal's d and 0.7 for a metal's p."}, "notes": ["Our DFT code projects the states on free atoms' orbitals, made orthogonal by Löwdin's method, and our own script averages over energy, so counts and shares are approximate.", "A shell's centre is the mean energy of the middle 80% of its filled states, over all its element's atoms, and its marks are the means around their 10% and 90% points. Its count includes its share of the bonds, so a formally empty shell has one too.", "In our tests against measurement (in arXiv:1505.05245 and arXiv:2007.11150), r²SCAN put the d states of Zn and Cd 1.6 to 3.2 eV too high.", "Energies are from the Fermi level, and states are counted down to −12 eV, or −17 for Zn 3d. A shell may have gaps between its marks, so its centre is a mean and needn't be a level. Weight in a distant band can pull a mark far out, and the centre too.", "Densities of states are of both spins, and are converged to about 5%, except beside narrow peaks and in dips. Those at the Fermi level are averaged over about 0.1 eV, so beside a steep edge they take in its tail.", "These states are calculated without spin–orbit coupling, which would split Au 5d."], "caution": "Some of these results are doubtful; see the notes after them.", "values": {"filled_shells": {"Pd 4d": {"electrons_per_atom": 9.6, "centre_eV": -3.17, "lower_mark_eV": -5.7, "upper_mark_eV": -2.0}, "Au 5d": {"electrons_per_atom": 9.8, "centre_eV": -4.81, "lower_mark_eV": -6.7, "upper_mark_eV": -3.1}, "Zn 3d": {"electrons_per_atom": 10.0, "centre_eV": -7.64, "lower_mark_eV": -8.0, "upper_mark_eV": -6.6}}, "states_at_the_fermi_level_per_eV_per_atom": 0.27, "mean_states_per_eV_per_atom_in_ranges_from_the_fermi_level": {"−1.5 to 0 eV": 0.29, "−0.3 to 0 eV": 0.28, "0 to 0.3 eV": 0.26, "0 to 1.5 eV": 0.28}, "shares_at_the_fermi_level_percent": {"Au 5d": 10, "Pd 4d": 10, "Zn 3d": 1, "the rest": 79}, "states_at_the_fermi_level_per_eV_per_atom_of_its_element": {"Pd 4d": 0.16, "Au 5d": 0.066, "Zn 3d": 0.006}}, "structure": {"cell": {"a": 7.352, "b": 4.466, "c": 11.86, "beta": 100.08}, "sites": [["Pd", "4i", 0.4666, 0, 0.285], ["Au", "2a", 0, 0, 0], ["Au", "4i", 0.1725, 0, 0.5803], ["Au", "4i", 0.2399, 0, 0.8353], ["Zn", "2d", 0, 0.5, 0.5], ["Zn", "4i", 0.1337, 0, 0.312], ["Zn", "4i", 0.3655, 0, 0.069]], "relaxed_in": "r²SCAN", "starting_structure": "a calculated one from the Alexandria database"}, "ground_state": {"method": "r²SCAN", "program": "our DFT code", "energy_above_hull_meV_per_atom": 73, "magnetic_order": "none"}, "notes_on_the_results": {"notes": ["Within 1.5 eV of the Fermi level the density of states, per eV and atom and averaged over about 0.1 eV, is highest (0.31) at −1.20 eV. Within 1.5 eV of the Fermi level it is lowest (0.26) at +0.05 eV.", "The rest of the states lies in shells that aren't named, such as most elements' outer s, or in no orbital, as between the atoms. At the Fermi level it is so large that the named shells are a poor description. Most metals' empty p shells aren't projected on, so their neighbours' counts and shares take in part of that weight."]}, "run_times": {"this_property": ["Our DFT code, r²SCAN single point with density of states (12 atoms, 243 k-points, 1,734-point k-mesh for the density of states): 65 s on 16 vCPUs (Intel Xeon)."]}}